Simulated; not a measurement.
{"formula": "BiScV2O8", "space_group": "P-3m1", "property": "refractive index and optical absorption", "method": {"name": "r²SCAN with spin–orbit coupling, by independent particles, with the shift that would give HSE06's gap without the coupling, and without excitons, local fields or phonons", "program": "dft", "known_error": "In our tests it missed 15 measured gaps of compounds of Tl, Pb or Bi by 0.4 eV on average, mostly too low, and eight refractive indices were 4% too high."}, "notes": ["Each transition is smeared by 0.1 eV, which limits how well an onset is placed.", "The onsets share the error of HSE06's gap. In our tests on 25 oxides of early transition metals to which it gave 2 to 4 eV, HSE06 missed the measured gap, mostly an edge of absorption, by 0.4 eV on average, and was usually too wide.", "The remaining notes are on the crystal's structure and ground state.", "With spin–orbit coupling a gap in r²SCAN is usually too narrow, so it needn't be nearer the real one than the gap without."], "values": {"refractive_index_at_long_wavelengths": 2.13, "electronic_permittivity": 4.52, "refractive_index_at_589_nm": 2.21, "refractive_index_at_589_nm_by_polarisation": {"across c": 2.18, "along c": 2.27}, "birefringence_at_long_wavelengths": 0.109, "birefringence_at_589_nm": 0.097, "abbe_number": 18, "onset_of_direct_absorption_at_1_per_μm_eV": 3.74, "onset_above_band_gap_eV": 0.25, "onset_of_direct_absorption_at_10_per_μm_eV": 3.89, "direct_absorption_at_589_nm_per_μm": 0, "efficiency_of_an_ideal_solar_cell_0.5_μm_thick_by_direct_absorption_percent": 0.4}, "structure": {"cell": {"a": 5.624, "c": 6.443}, "sites": [["Bi", "1a", 0, 0, 0], ["Sc", "1b", 0, 0, 0.5], ["V", "2d", "1/3", "2/3", 0.2072], ["O", "2d", "1/3", "2/3", 0.9558], ["O", "6i", 0.1615, 0.8385, 0.2845]], "relaxed_in": "r²SCAN", "starting_structure": "a calculated one from the Alexandria database"}, "ground_state": {"method": "r²SCAN", "program": "dft", "energy_above_hull_meV_per_atom": 84, "magnetic_order": "none"}, "notes_on_the_results": {"notes": ["Every transition is moved up by 0.95 eV, which without the coupling would make the least direct gap 4.25 eV, as in HSE06. The coupling narrows r²SCAN's least direct gap by 0.52 eV, to 2.79 eV, which the shift makes 3.74 eV. It narrows r²SCAN's band gap by 0.50 eV, and the same change turns the 3.99 eV in HSE06 into 3.48 eV.", "The polarisations' onsets lie close together: their spread, from where one reaches 1 per μm to where all do, is 0.01 eV.", "Up to 11 eV, the mean ε₂, smoothed by 0.1 eV, has peaks of 7.9 at 6.9 eV and 6.3 at 8.9 eV.", "Without the coupling, by the same functional and shift, absorption would reach 1 per μm at 4.25 eV, which is 0.26 eV above its band gap of 3.99 eV; the spread between polarisations would be 0.19 eV; the index at 589 nm would be 2.18; the Abbe number would be 21.0; a film's efficiency would be 0.0%.", "HSE06's own gap with the coupling is 3.37 eV, where this spectrum takes 3.48.", "The remaining notes are on the crystal's structure and ground state.", "Without spin–orbit coupling, a wide gap in r²SCAN of an oxide of Bi is typically within about 10% of the measured edge of absorption."]}, "run_times": {"this_property": ["r²SCAN single point (12 atoms, 4×4×4 k-mesh): 7 s on 4 vCPUs (AMD EPYC).", "HSE06 single point with band energies (12 atoms, 36 k-points, bands at 4 k-points): 18 s on 16 vCPUs (AMD EPYC).", "r²SCAN+SOC single point with band energies (12 atoms, 4×4×4 k-mesh, with a search for the band edges over many further k-points): 7 s on 16 vCPUs (AMD EPYC).", "r²SCAN+SOC single point with independent-particle optics (12 atoms, 135 k-points, 8,640-point k-mesh for the optics, 206 bands): 8.4 min on 16 vCPUs (AMD EPYC).", "r²SCAN single point with independent-particle optics (12 atoms, 135 k-points, 8,640-point k-mesh for the optics, 103 bands): 53 s on 16 vCPUs (AMD EPYC).", "r²SCAN single point with independent-particle optics (12 atoms, 5×5×5 k-mesh, 103 bands, k·p interpolation between the k-points): 34 s on 4 vCPUs (AMD EPYC).", "Together these used 2.6 vCPU-hours."]}}